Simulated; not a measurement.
{"formula": "TlUV2O8", "space_group": "P-3m1", "property": "relaxed structure and formation energy", "method": {"name": "r²SCAN+U (U = 1 eV on uranium and 1 eV on V)", "program": "dft", "known_error": "On oxides and halides of Ce and uranium in our tests, it missed measured formation enthalpies by 0.04 eV per atom on average."}, "notes": ["A learned potential took the relaxation's first steps, and DFT finished it. No distortion of lower symmetry was looked for, except any that an order of spins or orbitals brings, so the crystal may be unstable against one.", "The values with spin–orbit coupling rest on a further run, with no atom moved and the spins started along c. All the others leave it out.", "The hull is built from a list of measured and predicted phases of these elements, in the same method. Most of those were relaxed by a learned potential and then loosely by DFT, which in a few left the potential's cell as it was.", "The energies of the metals with a U, and of O₂, F₂ and Cl₂, each have a shift that is fitted to measured formation enthalpies.", "A label such as O1 counts that element's sites, in the structure's order.", "Our list of phases has no other structure of this formula, so none was compared.", "The moments on uranium are the spins alone, without the orbital moment, which opposes the spin and is usually as large or larger. The real moments on uranium, and their order, may be quite different, or they may vanish.", "Uranium has no stable isotope, so this crystal is radioactive.", "The formation energy isn't corrected for spin–orbit coupling.", "In our tests on UO₂, CeO₂ and CeF₃, the gap in r²SCAN+U was about 1 to 3 eV too narrow (against the measured gaps in Chen and Kaltsoyannis, J. Phys. Chem. C 126, 11426, 2022; Lukens et al., Chemical Science, 2023; and Itoh et al., Journal of Luminescence, 2009).", "With spin–orbit coupling a gap in r²SCAN+U is usually too narrow, so it needn't be nearer the real one than the gap without.", "r²SCAN+U can choose the wrong magnetic order, or give one to a crystal that really has none."], "caution": "Some of these results are doubtful; see the notes after them.", "structure": {"cell": {"a": 5.814, "c": 7.614}, "sites": [["Tl", "1a", 0, 0, 0], ["U", "1b", 0, 0, 0.5], ["V", "2d", "1/3", "2/3", 0.2546], ["O", "2d", "1/3", "2/3", 0.0432], ["O", "6i", 0.1693, 0.8307, 0.3306]], "relaxed_in": "r²SCAN+U (U = 1 eV on uranium and 1 eV on V)", "before_relaxation": {"source": "a calculated one from the Alexandria database", "space_group": "P-3m1", "cell": {"a": 5.893, "c": 7.824}, "sites": [["Tl", "1a", 0, 0, 0], ["U", "1b", 0, 0, 0.5], ["V", "2d", "1/3", "2/3", 0.2617], ["O", "2d", "1/3", "2/3", 0.0514], ["O", "6i", 0.1684, 0.8316, 0.3361]]}}, "values": {"formation_energy_eV_per_atom": -2.534, "energy_above_hull_meV_per_atom": 0, "band_gap_eV": 2.06, "gap_is_direct": false, "least_direct_gap_eV": 2.08, "density_g_per_cm3": 5.01, "volume_Å3_per_atom": 18.57, "magnetic_order": "ferromagnetic", "kind_of_order_is_decided_in_this_method": false, "net_moment_μB_per_formula_unit": 1.0, "band_gap_with_spin_orbit_eV": 1.79, "dimensions_of_bonding": 3, "is_polar": false, "nearest_neighbours_Å": {"V–O": 1.61, "U–O": 2.14, "Tl–O": 3.04}, "neighbours": {"Tl": "12 O (6 at 3.04 and 6 at 3.37 Å)", "U": "6 O at 2.14 Å [UO₆ octahedron]", "V": "4 O (1 at 1.61 and 3 at 1.75 Å) [VO₄ tetrahedron]", "O1": "1 V at 1.61 Å and 3 Tl at 3.37 Å", "O2": "1 V at 1.75 Å, 1 U at 2.14 Å and 1 Tl at 3.04 Å"}, "shortest_distances_of_other_pairs_Å": {"Tl–U": 3.81, "U–V": 3.84, "Tl–V": 3.88}, "lowest_mixture_of_other_formulas": [{"formula": "Tl3V5O14", "space_group": "P31m", "share_of_atoms": 0.611, "formation_energy_eV_per_atom": -2.106, "structure_is_from": "the Materials Project"}, {"formula": "U2O5", "space_group": "C2/c", "share_of_atoms": 0.194, "formation_energy_eV_per_atom": -3.477, "structure_is_by_analogy": true}, {"formula": "UVO5", "space_group": "Pbcm", "share_of_atoms": 0.194, "formation_energy_eV_per_atom": -2.909, "structure_is_from": "the Materials Project"}], "energy_above_that_mixture_meV_per_atom": -6}, "notes_on_the_results": {"notes": ["The lowest orders that were compared lie within 1 meV per magnetic atom of each other, so in this method the crystal would order only below about 10 K, if at all, unless other pairs of spins couple more strongly.", "Through its 12 O, Tl shares faces with 2 U, and edges with 6 Tl and 6 V. Through its 6 O, U shares faces with 2 Tl, and corners with 6 V. Through its 4 O, V shares edges with 3 Tl, and corners with 3 U.", "The formation energy is relative to hcp Tl, uranium's fitted energy, V's fitted energy and O₂'s fitted energy.", "The magnetic order is undecided, since the lowest states are too close to rank with confidence.", "Occupations of the f and d shells' natural orbitals, out of 1 for each spin, with U = 1 eV on uranium and 1 eV on V: U, majority 0.99, 0.21, 0.20 × 2, 0.09 × 2, 0.08 and minority 0.16 × 3, 0.08 × 3, 0.00; V, 0.38, 0.34 × 2, 0.28 × 2 in both spins. These 5f orbitals are found without spin–orbit coupling, which would mix them, so the real states are combinations of them.", "The electrons with a U may settle in several states, and this is the lowest that a search found in this cell.", "The band gap is indirect, from H to A. Both edges of the gap belong to the majority spin. The least direct gap within one spin lies at A."]}, "run_times": {"relaxation_and_ground_state": ["The learned potential PET-OMat, first guess at the structure, which DFT may not use (12 atoms): 9 s on 4 vCPUs (AMD EPYC).", "r²SCAN+U single point, 9 runs: from 13 s (12 atoms, 36 k-points, spin-polarised, light settings) to 54 s (24 atoms, 18 k-points, spin-polarised, light settings) on 4 vCPUs (Intel Xeon), summing to 4.2 min.", "r²SCAN+U single point, 3 runs (spin-polarised): from 16 s (24 atoms, 24 k-points, light settings) to 20 s (24 atoms, 144 k-points) on 16 vCPUs (Intel Xeon), summing to 56 s.", "r²SCAN+U search for the lowest filling of the orbitals, 2 runs (12 atoms, 18 k-points, spin-polarised, light settings): 15 to 76 s each on 4 vCPUs (Intel Xeon).", "r²SCAN+U relaxation (12 atoms, 48 k-points, spin-polarised, 8 steps): 2.2 min on 4 vCPUs (Intel Xeon).", "r²SCAN+U single point with band energies, 2 runs (12 atoms, 288 k-points, spin-polarised): 18 s (bands at 39 k-points) and 22 s (bands at 11 k-points) on 16 vCPUs (Intel Xeon).", "r²SCAN+U single point with band energies (12 atoms, 36 k-points, bands at 11 k-points, spin-polarised): 29 s on 4 vCPUs (Intel Xeon).", "r²SCAN+U+SOC single point with band energies, 2 runs (12 atoms, 36 k-points): 31 s (bands at 11 k-points) and 2.5 min (with a search for the band edges over many further k-points) on 16 vCPUs (Intel Xeon).", "Together these used 1.8 vCPU-hours."]}}